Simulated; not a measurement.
{"material": "amorphous Al₃₉Zn₃₄Sn₂₇ oxide", "family": "amorphous oxide semiconductors", "design": {"base": "Sn", "second": "Al", "second_percent": 39, "third": "Zn", "third_percent": 34, "fourth": null, "fourth_percent": 0}, "nominal_atomic_percent": {"Al": 15.82, "O": 59.43, "Sn": 10.95, "Zn": 13.79}, "method": "One cell of this glass, which learned potentials quenched from the melt and DFT then relaxed. One cell's values scatter about the glass's. Springs kept the hot anions from pairing. So fast a quench leaves more disorder than a real glass has, and the composition may really crystallise or unmix. VASP then calculated the cells in r²SCAN+rVV10 at one k-point, without spin. A cell counts as relaxed if no force is over 0.15 eV/Å. A learned potential proposes how the ions follow a strain or a field, and directions in which it slides are pinned. That can leave one cell's modulus a fifth too high. The moduli are Voigt's averages, an upper bound. Neighbours are counted within 1.32 times the cation's usual distance to its three nearest anions, and their means are over the cations. The mean bond length averages each kind of bond's median. The formation energy is from the elements' crystals and molecules, whose runs had their own cutoff and k-meshes, with no correction. The electrons' responses are plain r²SCAN's. The spectrum is of independent electrons on a finer mesh, with the empty bands raised by HSE06's shift. Tauc's line is fitted where α is 30,000 to 200,000 per cm, and no gap is given where it ends well below the cells' lowest transitions. The index is at 633 nm, from ε∞ in a finite field, with that spectrum's dispersion.", "check_against_measurements": {"summary": "Against measurements on dense films and bulk glasses of oxides and oxynitrides, this method's mean error, and its root-mean-square error in a change, were: density 1% low and 5% (45 cases); Young's modulus 18% low and 21% (29 cases); index 1% high and 3% (34 cases); dielectric constant κ 3% low and 37% (76 cases); Tauc gap 13% low and 23% (31 cases, and 1 with no value). Over amorphous materials of all sorts, they were 1% high and 2% for 50 bond lengths, and 1% high and 13% for 53 coordination numbers. No formation energy or thermal conductivity was compared.", "properties": {"density": {"bar": "met", "least_change_taken_as_resolved": "12%"}, "Young's modulus": {"bar": "missed, with an error in a change of 21% (23% among films), against a bar of 11% and 64% for predicting no change", "least_change_taken_as_resolved": "26%"}, "refractive index": {"bar": "missed, with an error in a change of 4.1% among films, against a bar of 3.5% and 19% for predicting no change", "least_change_taken_as_resolved": "7%"}, "dielectric constant κ": {"bar": "missed, with an error in a change of 37% (45% among films), against a bar of 15% and 90% for predicting no change", "least_change_taken_as_resolved": "57%"}, "mean bond length": {"bar": "missed, with an error in a change of 2.7% among films, against a bar of 2% and 22% for predicting no change", "least_change_taken_as_resolved": "4%"}, "mean coordination number": {"bar": "missed, with an error in a change of 13% (15% among films), against a bar of 10% and 69% for predicting no change", "least_change_taken_as_resolved": "17%"}}}, "atoms_in_the_cell": {"Al": 16, "O": 60, "Sn": 11, "Zn": 14}, "density_g_per_cm3": 5.204, "youngs_modulus_gpa": 143.468, "mean_coordination": 5.0, "mean_bond_length_angstrom": 1.956, "formation_energy_ev_per_atom": -2.276, "static_dielectric_constant": 12.909, "refractive_index": 1.921, "tauc_gap_ev": 3.056, "bulk_modulus_gpa": 125.609, "shear_modulus_gpa": 54.774, "electronic_dielectric_constant": 3.568, "hse06_gap_between_levels_at_gamma_ev": 2.821, "failures": [], "structure_from_the_learned_potential": {"cubic_cell_side_angstrom": 10.503, "positions_angstrom": {"Al": [[5.777, 3.635, 6.45], [3.058, 6.659, 3.592], [1.201, 3.574, 7.11], [5.163, 0.487, 9.618], [7.386, 9.815, 4.495], [1.564, 4.905, 9.954], [0.045, 6.844, 4.488], [7.895, 10.048, 9.286], [8.738, 7.685, 8.746], [9.636, 0.871, 3.458], [2.554, 8.63, 6.259], [3.052, 3.547, 4.472], [6.948, 0.498, 1.892], [2.403, 2.036, 9.789], [7.139, 2.407, 9.235], [10.343, 3.533, 4.508]], "O": [[0.163, 9.041, 1.289], [10.305, 5.167, 3.887], [9.086, 2.525, 3.854], [6.511, 0.132, 5.872], [8.313, 5.968, 8.682], [5.125, 9.289, 8.897], [4.414, 7.149, 2.565], [7.31, 3.107, 7.62], [5.936, 10.239, 3.348], [1.409, 7.212, 3.267], [4.961, 4.626, 7.898], [2.702, 7.6, 7.757], [3.459, 8.809, 0.471], [1.524, 2.261, 8.222], [3.397, 7.3, 5.221], [0.875, 8.067, 5.685], [10.141, 3.519, 6.272], [1.916, 5.204, 6.804], [9.094, 7.651, 3.651], [9.673, 6.603, 0.811], [8.893, 0.21, 5.203], [2.973, 1.777, 1.049], [4.712, 4.479, 1.397], [6.957, 5.255, 6.247], [2.306, 2.697, 5.914], [1.185, 0.626, 10.086], [2.834, 3.768, 9.796], [0.491, 4.264, 0.73], [6.702, 0.73, 8.741], [6.651, 2.77, 5.099], [4.797, 2.042, 6.684], [8.758, 2.904, 9.931], [2.25, 6.509, 10.174], [0.68, 0.118, 3.997], [2.99, 9.964, 2.738], [0.228, 4.921, 8.756], [1.59, 10.182, 6.935], [10.466, 1.368, 1.92], [3.946, 9.809, 6.29], [1.338, 3.016, 3.705], [3.963, 2.23, 3.572], [6.724, 7.952, 1.843], [5.215, 7.193, 7.404], [8.255, 8.557, 10.214], [2.808, 4.974, 3.428], [9.404, 0.374, 8.819], [8.327, 10.175, 2.845], [7.974, 0.503, 0.434], [6.799, 8.245, 5.162], [5.564, 2.473, 10.13], [7.714, 8.827, 7.841], [10.485, 8.007, 8.674], [9.416, 6.431, 5.976], [7.008, 5.409, 3.319], [4.415, 4.43, 5.381], [5.261, 6.399, 10.087], [3.581, 0.936, 9.021], [6.612, 2.185, 2.273], [7.342, 4.882, 0.568], [5.423, 0.139, 0.898]], "Sn": [[3.89, 7.694, 9.399], [7.697, 6.504, 4.854], [8.782, 8.24, 1.675], [3.813, 5.872, 6.626], [3.056, 1.181, 7.052], [5.834, 9.085, 6.947], [6.023, 6.012, 1.586], [9.188, 4.892, 10.356], [4.748, 2.526, 1.659], [4.741, 9.082, 2.125], [9.808, 1.294, 0.114]], "Zn": [[7.406, 3.49, 3.491], [1.213, 9.065, 2.999], [6.419, 5.932, 8.311], [1.124, 4.661, 2.477], [5.264, 1.346, 4.821], [0.748, 7.592, 0.128], [7.83, 1.643, 6.228], [4.664, 4.338, 9.833], [2.254, 10.246, 0.876], [0.702, 6.652, 7.431], [2.004, 1.357, 2.972], [0.032, 9.869, 5.712], [0.548, 9.946, 8.544], [8.731, 4.66, 7.036]]}}, "structure_relaxed_by_dft": {"cubic_cell_side_angstrom": 10.486, "positions_angstrom": {"Al": [[5.759, 3.626, 6.44], [3.051, 6.653, 3.579], [1.16, 3.599, 7.15], [5.153, 0.494, 9.599], [7.38, 9.8, 4.485], [1.569, 4.884, 9.939], [0.044, 6.84, 4.483], [7.883, 10.033, 9.259], [8.73, 7.672, 8.722], [9.624, 0.87, 3.45], [2.557, 8.624, 6.24], [3.033, 3.539, 4.474], [6.941, 0.498, 1.881], [2.393, 2.019, 9.784], [7.12, 2.412, 9.224], [10.325, 3.521, 4.515]], "O": [[0.171, 9.027, 1.288], [10.278, 5.158, 3.905], [9.07, 2.516, 3.852], [6.514, 0.138, 5.864], [8.309, 5.952, 8.675], [5.118, 9.28, 8.877], [4.41, 7.13, 2.555], [7.288, 3.121, 7.616], [5.933, 10.222, 3.338], [1.395, 7.189, 3.249], [4.941, 4.626, 7.886], [2.699, 7.605, 7.739], [3.462, 8.786, 0.468], [1.502, 2.256, 8.228], [3.396, 7.298, 5.2], [0.883, 8.058, 5.665], [10.101, 3.501, 6.274], [1.908, 5.207, 6.773], [9.078, 7.641, 3.644], [9.659, 6.585, 0.812], [8.883, 0.21, 5.189], [2.966, 1.756, 1.056], [4.698, 4.473, 1.406], [6.936, 5.257, 6.232], [2.276, 2.72, 5.927], [1.187, 0.599, 10.074], [2.835, 3.745, 9.792], [0.486, 4.258, 0.729], [6.693, 0.735, 8.721], [6.64, 2.766, 5.095], [4.778, 2.042, 6.677], [8.743, 2.896, 9.913], [2.257, 6.486, 10.143], [0.688, 0.128, 3.995], [2.993, 9.929, 2.746], [0.256, 4.868, 8.714], [1.592, 10.164, 6.92], [10.443, 1.37, 1.912], [3.942, 9.802, 6.256], [1.33, 3.014, 3.7], [3.951, 2.225, 3.577], [6.718, 7.933, 1.832], [5.207, 7.182, 7.385], [8.244, 8.544, 10.191], [2.797, 4.969, 3.432], [9.392, 0.37, 8.786], [8.321, 10.158, 2.835], [7.967, 0.498, 0.426], [6.778, 8.23, 5.144], [5.548, 2.462, 10.121], [7.701, 8.808, 7.821], [10.475, 7.982, 8.664], [9.403, 6.442, 5.983], [6.997, 5.406, 3.312], [4.409, 4.421, 5.367], [5.27, 6.395, 10.07], [3.57, 0.93, 9.001], [6.604, 2.182, 2.27], [7.326, 4.857, 0.573], [5.418, 0.132, 0.89]], "Sn": [[3.895, 7.681, 9.374], [7.689, 6.497, 4.847], [8.77, 8.23, 1.668], [3.806, 5.865, 6.603], [3.032, 1.198, 7.038], [5.821, 9.078, 6.927], [6.011, 5.998, 1.583], [9.168, 4.878, 10.338], [4.736, 2.521, 1.667], [4.742, 9.065, 2.118], [9.8, 1.286, 0.099]], "Zn": [[7.394, 3.491, 3.485], [1.209, 9.051, 3.011], [6.411, 5.924, 8.295], [1.114, 4.672, 2.476], [5.252, 1.33, 4.818], [0.766, 7.572, 0.143], [7.84, 1.657, 6.218], [4.663, 4.333, 9.823], [2.253, 10.208, 0.882], [0.698, 6.646, 7.401], [1.992, 1.36, 2.954], [0.028, 9.856, 5.709], [0.557, 9.914, 8.527], [8.699, 4.646, 7.024]]}}, "run_times": ["melt and quench on the learned potential PET-MAD-S 1.6 (with VASP's single points, to correct its pressure), 6 runs (101 atoms): 1,670 to 3,248 s each on 16 vCPUs (AMD EPYC, Intel Xeon).", "r²SCAN+rVV10 relaxation in VASP, 6 runs (101 atoms): 660 to 1,928 s each on 16 vCPUs (AMD EPYC, Intel Xeon).", "r²SCAN response to a field in VASP, 4 runs (101 atoms): 1,326 to 1,998 s each on 16 vCPUs (AMD EPYC, Intel Xeon).", "r²SCAN+rVV10 force constants in VASP, 4 runs (101 atoms): 907 to 1,889 s each on 16 vCPUs (AMD EPYC, Intel Xeon).", "r²SCAN+rVV10 elastic constants in VASP, 6 runs (101 atoms): 1,889 to 2,779 s each on 16 vCPUs (AMD EPYC).", "HSE06 levels in VASP, 4 runs (101 atoms): 178 to 289 s each on 16 vCPUs (AMD EPYC, Intel Xeon).", "r²SCAN optical spectrum in VASP, 4 runs (101 atoms): 1,000 to 1,345 s each on 16 vCPUs (AMD EPYC)."]}